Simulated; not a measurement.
{"formula": "Pd4Sn", "space_group": "Fdd2", "property": "electric field gradients and quadrupole couplings", "method": {"name": "r²SCAN", "program": "our DFT code", "known_error": "In our tests on 74 crystals, 83 quadrupole couplings of various elements lay typically 10% from the measured ones, and within 25% four times in five, though small ones can be far off."}, "notes": ["The gradients are for atoms at rest. Vzz is the tensor's principal value of largest size. A coupling is the size of eQVzz/h, for the isotope's tabulated quadrupole moment Q (Stone, IAEA, INDC(NDS)-0833, 2021). A site's number counts its element's sites in the structure's order.", "Spin–orbit coupling is left out, which can move the gradients at and beside Sn. In our tests it moved some heavy elements' by next to nothing, and Bi's in Bi₂Se₃ by over half."], "caution": "Some of these results are doubtful; see the notes after them.", "structure": {"cell": {"a": 9.635, "b": 13.622, "c": 4.88}, "sites": [["Pd", "16b", 0.0235, 0.1984, 0], ["Pd", "16b", 0.0305, 0.0989, 0.5138], ["Sn", "8a", 0, 0, 0.0339]], "relaxed_in": "r²SCAN", "starting_structure": "a calculated one from the Alexandria database"}, "values": {"sites": {"Pd1": {"Vzz_1e21_V_per_m2": -5.63, "asymmetry": 0.52, "Vzz_axis": "at 89° to its shortest bond (to Sn)", "isotope": "105Pd", "quadrupole_coupling_size_MHz": 89.9, "highest_NQR_line_MHz": 25.7}, "Pd2": {"Vzz_1e21_V_per_m2": -2.97, "asymmetry": 0.9, "Vzz_axis": "at 86° to its shortest bond (to Sn)", "isotope": "105Pd", "quadrupole_coupling_size_MHz": 47.5, "highest_NQR_line_MHz": 12.8}, "Sn": {"Vzz_1e21_V_per_m2": 5.23, "asymmetry": 0.24}}}, "ground_state": {"method": "r²SCAN", "program": "our DFT code", "energy_above_hull_meV_per_atom": 57, "magnetic_order": "none"}, "notes_on_the_results": {"notes": ["By Löwdin's projections, Pd1's d orbitals hold 9.38 electrons, and dxy + dx²−y² − (dxz + dyz)/2 − dz² is −0.07, with z along the axis of Vzz; Pd2's d orbitals hold 9.40 electrons, and dxy + dx²−y² − (dxz + dyz)/2 − dz² is −0.05, with z along the axis of Vzz. These counts move charge from anions to cations, so they compare only between sites with like neighbours, and to about 0.03 electron. A positive imbalance makes Vzz more positive, but uneven p orbitals, which aren't counted, often outweigh it.", "The gradient at Pd1 and Pd2 is what is left of large parts that cancel. In our repeats of gradients over 0.3 × 10²¹ V/m² that passed our other checks, our DFT code's and VASP's sizes differed by over a quarter at 3 of 36 sites of Pd and 12 of 55 of Pt.", "At Sn, a coarser mesh of k-points may change the gradient by up to a quarter, or by 0.04 × 10²¹ V/m² where it is small.", "Where the asymmetry is near 1, Vzz's sign and axis say little."]}, "run_times": {"this_property": ["Our DFT code, r²SCAN single point with electric field gradients, 2 runs (10 atoms): 28 s (1,280 k-points) and 2.0 min (2,592 k-points) on 16 vCPUs.", "Our DFT code, r²SCAN single point (10 atoms, 500 k-points): 45 s on 4 vCPUs (AMD EPYC).", "Together these used 43 vCPU-minutes."]}}